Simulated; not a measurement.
{"formula": "BaZnF6", "space_group": "R-3m", "property": "magnetic ground state among collinear orders", "method": {"name": "r²SCAN", "program": "dft", "known_error": "On insulators without a U in our tests, it told rightly whether a magnet has a net moment or is an antiferromagnet in 124 of 135, missed measured ordered moments by 0.4 μB on average, and gave an order to 9 of 22 that really have none. Its competing phases and elements may have used any of our builds. Put on one zero, their energies agreed within 0.13 meV per atom in nine of ten, but about one magnetic run in fifty ended in another state."}, "notes": ["The moments are spins alone, and a site's is that within a sphere whose radius is about 0.4 of its atom's shortest bond."], "caution": "Some of these results are doubtful; see the notes after them.", "structure": {"cell": {"a": 7.424, "c": 7.057}, "sites": [["Ba", "3a", 0, 0, 0], ["Zn", "3b", 0, 0, 0.5], ["F", "18h", 0.1156, 0.8844, 0.6612]], "relaxed_in": "r²SCAN", "starting_structure": "a calculated one from the Alexandria database"}, "values": {"magnetic_order": "antiferromagnetic", "kind_of_order_is_decided_in_this_method": true, "net_moment_μB_per_formula_unit": 0.0, "site_moments_μB": {"Zn": [0.44, -0.44], "F": [0.24, -0.24]}, "list_of_orders": [{"order": "the ground state's order (spins opposed in half of the Zn–Zn pairs at 4.89 Å)", "energy_meV_per_magnetic_atom": -3.0}, {"order": "spins opposed in 1/3 of the Zn–Zn pairs at 4.89 Å", "energy_meV_per_magnetic_atom": -1.9}, {"order": "spins opposed in 2/3 of the Zn–Zn pairs at 4.89 Å", "energy_meV_per_magnetic_atom": -0.1}, {"order": "parallel spins", "energy_meV_per_magnetic_atom": 0}, {"order": "spins opposed in all of the Zn–Zn pairs at 4.89 Å", "energy_meV_per_magnetic_atom": 6.1}]}, "ground_state": {"method": "r²SCAN", "program": "dft", "energy_above_hull_meV_per_atom": 75}, "notes_on_the_results": {"notes": ["By their coarse meshes of k-points, the list's energies can be several meV off.", "The crystal's relaxation began in space group C2/m with 8 atoms in the primitive cell, and ended within 0.03 Å of the higher symmetry of space group R-3m.", "Spins are opposed in half of the Zn–Zn pairs at 4.89 Å and in all at 6.36 Å. The spins form (001) layers 2.4 Å apart, two up and two down.", "This is the lowest state found from ten collinear starts. The list's distances and energies, per Zn, are from rougher runs with fewer k-points, on the structure relaxed from parallel spins. With the two compared states relaxed and with the full k-points, this state lies 2.8 meV per Zn below parallel spins. The list leaves out the state without moments, which lies at +459.", "In r²SCAN, a gap as narrow as this crystal's is often half the real one, or less."]}}